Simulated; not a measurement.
{"formula": "ZrCoSi", "space_group": "P4/nmm", "property": "magnetic ground state among collinear orders", "method": {"name": "r²SCAN", "program": "dft", "known_error": "On metals of V to Ni other than oxides and halides in our tests, it told rightly whether a magnet has a net moment or is an antiferromagnet in 82 of 96, made strong magnets' net moments 14% too large on average, and gave moments to 13 of 22 that have no magnetic order. Its competing phases and elements may have used any of our builds. Put on one zero, their energies agreed within 0.13 meV per atom in nine of ten, but about one magnetic run in fifty ended in another state."}, "notes": ["The moments are spins alone, and a site's is that within a sphere whose radius is about 0.4 of its atom's shortest bond.", "r²SCAN puts the magnetic metals Cr, Fe and Co too low in energy beside many of their compounds, so one that has been made can seem unstable, most of all where that element is among its competing phases.", "Plain r²SCAN's moments in the antiferromagnetic metals that we tested were about right where the measured ones are large, but 1 to 2 μB too high where those are about 2 μB or less. Plain r²SCAN also gives moments, small or large, to many metals that have no magnetic order."], "caution": "Some of these results are doubtful; see the notes after them.", "values": {"magnetic_order": "antiferromagnetic", "kind_of_order_is_decided_in_this_method": false, "net_moment_μB_per_formula_unit": 0.0, "site_moments_μB": {"Co": [0.44, -0.44]}, "list_of_orders": [{"order": "parallel spins (0.2 μB on Co)", "energy_meV_per_magnetic_atom": 0}, {"order": "the ground state's order (spins opposed in all of the Co–Co pairs at 2.65 Å)", "energy_meV_per_magnetic_atom": 5.4}]}, "structure": {"origin_choice": 2, "cell": {"a": 3.743, "c": 6.398}, "sites": [["Zr", "2c", 0.25, 0.25, 0.3294], ["Co", "2a", 0.75, 0.25, 0], ["Si", "2c", 0.25, 0.25, 0.7858]], "relaxed_in": "r²SCAN", "starting_structure": "a calculated one from the Alexandria database"}, "ground_state": {"method": "r²SCAN", "program": "dft", "energy_above_hull_meV_per_atom": 14}, "notes_on_the_results": {"notes": ["By their coarse meshes of k-points, the list's energies can be several meV off.", "The crystal lies 14 meV per atom above another structure of this formula, one from the Materials Project in space group Pnma.", "The magnetic order is undecided, since the lowest states are too close to rank with confidence. One of them has a net moment of 0.3 μB per formula unit, and the values are for another. Spins are opposed in all of the Co–Co pairs at 2.65 Å and in none at 3.74 Å. DFT often gives a metal weak moments that the real one lacks, so this one's may not be real.", "This is the lowest state found from 12 collinear starts. The list's distances and energies, per Co, are from rougher runs with fewer k-points, on the structure relaxed from parallel spins. With the two compared states relaxed and with the full k-points, this state lies 0.9 meV per Co below the state without moments."]}}